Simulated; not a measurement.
{"formula": "LaTaON2", "space_group": "Fmmm", "property": "point defect", "of": {"defect": "N vacancy", "site": ["N", "8g", 0.1901, 0, 0]}, "method": {"name": "r²SCAN supercell at one k-point, searched from several starting structures in PBEsol, corrected for its size, and set against HSE06's band edges", "program": "VASP 6.6.1, with our DFT code for the band edges and the permittivity, and pydefect 0.10.1 for the correction", "known_error": "Seven anion vacancies' levels were 0.6 eV from measured ones on average; formation energies were 0.5 eV off for Schottky and Frenkel pairs, nearly all in halides, and a like calculation of neutral oxygen vacancies was 0.8 eV off."}, "caution": "Some of these results are doubtful; see the notes after them.", "values": {"stable_charges": null, "transition_levels": null, "formation_energy_with_fermi_level_at_valence_band_top_eV": null, "formation_energy_with_fermi_level_in_mid_gap_eV": null}, "structure": {"cell": {"a": 7.911, "b": 8.031, "c": 8.268}, "sites": [["La", "8i", 0, 0, 0.2459], ["Ta", "8e", 0.25, 0.25, 0], ["O", "8h", 0, 0.3103, 0], ["N", "8f", 0.25, 0.25, 0.25], ["N", "8g", 0.1901, 0, 0]], "relaxed_in": "r²SCAN", "starting_structure": "a calculated one from the Materials Project"}, "ground_state": {"method": "r²SCAN", "program": "our DFT code", "energy_above_hull_meV_per_atom": 50, "magnetic_order": "none"}, "notes_on_the_results": {"notes": ["By its imaginary polar vibration the perfect crystal would distort at 0 K, and these numbers are for the undistorted form.", "Charges from +3 to +1 were calculated, in a supercell of 60 atoms whose images lie 9.8 Å apart. There, at one mean-value k-point, away from Γ, VASP relaxed seven defect structures with PBEsol, and then, with r²SCAN, the best at each charge that the defect held. A relaxation stops, often at its first step in the second functional, once it is predicted to gain under 4 meV more in the first or 8 meV in the second, and that gain is counted. One that runs out of steps may have up to 50 meV left. The size correction (after Kumagai and Oba) uses a static permittivity taken as over 200. In our DFT code's perturbation theory with r²SCAN a polar vibration is imaginary, at 205i cm⁻¹, so the crystal has no static permittivity of its own, and that vibration is taken as real and very soft. Of two sites it is on the one that is lowest at a charge of +3, by 0.18 eV in PBEsol. Its other charges were started only there, and on another site its levels may differ.", "In our DFT code's perturbation theory with r²SCAN a polar vibration at Γ is imaginary, at 205i cm⁻¹, so the crystal would distort, unless zero-point motion or heat holds it. The numbers below are for its undistorted form, and may include some of that distortion's gain. Any correction for the cell's size uses a stand-in for its permittivity. So they are printed only as calculated, and, whatever is said below, none counts as a value.", "The band edges are HSE06's, by our DFT code, 1.6 eV apart. Aligned by the mean electrostatic potential, HSE06's valence-band top lies 0.43 eV below r²SCAN's, and its conduction-band bottom 0.17 eV above r²SCAN's, whose gap is 1.00 eV with the supercell's settings. These values leave out spin–orbit coupling, which hardly changes the ground state's gap. Unless it is said below, a deep level stays put while those edges move, so its depth changes by that edge's shift.", "The defect's levels aren't settled, since the perfect crystal itself gains by the distortion that the defect sets off.", "What follows is what came out all the same, and none of it is settled. Started from the distortion around one of the defect's states, the perfect supercell falls by 0.11 eV in PBEsol, and each state's energy may hold a gain of that kind. As the Fermi level rises through the gap, the defect's charge goes from +3 to +2, then +1, then 0. (+3/+2) lies 1.56 eV above the valence-band top and 0.04 eV below the conduction-band bottom. (+2/+1) isn't settled: at a charge of +1, a further electron may well be held like the one before it, but this method can't show by how much. (+1/0) isn't settled: at a charge of +1, a further electron may well be held like the one before it, but this method can't show by how much. It isn't known whether the defect can turn negative.", "At a charge of +3, its 2 nearest Ta (at first 2.06 Å away) move about 0.2 Å outwards. At a charge of +2, with one unpaired electron and 44% of the atoms' spin on two La and two Ta, its 2 nearest Ta (at first 2.06 Å away) move about 0.15 Å outwards.", "Formation energy, not settled: −1.27 eV with the Fermi level in mid-gap (−3.67 eV at the valence-band top and 1.09 eV or less at the conduction-band bottom), under the conditions of growth that favour the defect most, with a chemical potential, counted from the element at 0 K, of −1.33 eV for N, in equilibrium with solid La₂TaON₃ from our own calculations, solid La₂O₃ from the Materials Project and solid TaN from the Materials Project. Under the conditions that favour it least, it costs 0.30 eV more. Where the energy is below zero, the defect would form until it had moved the Fermi level.", "These further numbers aren't settled. By r²SCAN's own states, at +3, +2 and +1, (+2/+1) lies 0.66 eV inside the conduction band. A carrier in a wide orbital is counted from its band edge there, and moves with it from r²SCAN to HSE06. The energy of so spread an electron depends on the cell. At its one k-point, the perfect crystal's lowest empty level lies 0.53 eV above the conduction-band bottom.", "The remaining notes are on the crystal's structure and ground state.", "The crystal's relaxation began in space group C2/m with 10 atoms in the primitive cell, and ended within 0.03 Å of the higher symmetry of space group Fmmm.", "The crystal lies 50 meV per atom above another structure of this formula, one from OQMD in space group P1.", "At its size, the gap in r²SCAN is typically 20 to 40% too narrow, by our tests, and can be under half the real one."]}, "run_times": {"this_property": ["Our DFT code, r²SCAN single point, 2 runs (10 atoms): 8 s (4×4×4 k-mesh) and 22 s (300 k-points) on 4 vCPUs (AMD EPYC).", "Our DFT code, HSE06 single point with band energies (10 atoms, 5×5×5 k-mesh, bands at 3 k-points): 97 s on 16 vCPUs (AMD EPYC).", "Our DFT code, r²SCAN single point with band energies (10 atoms, 5×5×5 k-mesh, bands at 4 k-points): 13 s on 4 vCPUs (AMD EPYC).", "Our DFT code, r²SCAN DFPT Γ-point phonons, permittivity and Born charges with their ground state (10 atoms, 192 k-points, 9×9×9 k-mesh for the density and further k-points of its own for the field's response): 93 s on 16 vCPUs (AMD EPYC).", "pydefect, finite-size charge corrections, 10 runs: 2 s each on 4 vCPUs, summing to 20 s.", "Its runs, timed or not, include those on the perfect crystal, and any on an element, but not those behind its hull of competing phases."]}}